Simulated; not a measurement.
{"formula": "Zn(NH3)2Se4", "space_group": "P2_1", "property": "relaxed structure and formation energy", "method": {"name": "r²SCAN+rVV10", "program": "dft", "known_error": "On molecular and organic crystals with hydrogen in our tests, none with a Hubbard U, it put 14 formation energies 0.1 eV per atom below their measured enthalpies, and made volumes 5% too small, on average. Its competing phases and elements may have used one too. Put on one zero, their energies agreed within 0.13 meV per atom in nine of ten, but about one magnetic run in fifty ended in another state."}, "notes": ["The hull is built from a list of measured and predicted phases of these elements, in the same method. Most of those were relaxed by a learned potential and then loosely by DFT, which in a few left the potential's cell as it was.", "The formation energy leaves out zero-point energy, which matters with so much hydrogen, and in our tests those of compounds rich in N–H bonds lay 0.06 to 0.19 eV per atom below their measured enthalpies.", "A label such as N1 counts that element's sites, in the structure's order.", "Our list of phases has no other structure of this formula, so none was compared.", "The gap in r²SCAN+rVV10 is typically 20 to 30% too narrow, by our tests."], "structure": {"cell": {"a": 5.75, "b": 11.36, "c": 6.334, "beta": 113.74}, "sites": [["Zn", "2a", 0.1708, 0, 0.1148], ["N", "2a", 0.1521, 0.1176, 0.8659], ["N", "2a", 0.1884, 0.5072, 0.8945], ["H", "2a", 0.0307, 0.6411, 0.2338], ["H", "2a", 0.1887, 0.5135, 0.7339], ["H", "2a", 0.2284, 0.0868, 0.7556], ["H", "2a", 0.3056, 0.4385, 0.9737], ["H", "2a", 0.2748, 0.5818, 0.9806], ["H", "2a", 0.2472, 0.1932, 0.937], ["Se", "2a", 0.0302, 0.8197, 0.6162], ["Se", "2a", 0.2853, 0.8092, 0.0199], ["Se", "2a", 0.3847, 0.2758, 0.4246], ["Se", "2a", 0.4621, 0.0709, 0.4878]], "relaxed_in": "r²SCAN+rVV10", "before_relaxation": {"source": "a calculated one from the Materials Project", "space_group": "P2_1", "cell": {"a": 6.13, "b": 12.031, "c": 6.756, "beta": 114.1}, "sites": [["Zn", "2a", 0.1715, 0, 0.1108], ["N", "2a", 0.149, 0.1128, 0.8724], ["N", "2a", 0.1749, 0.5015, 0.9027], ["H", "2a", 0.0134, 0.652, 0.1929], ["H", "2a", 0.1724, 0.5134, 0.7523], ["H", "2a", 0.1784, 0.0764, 0.7483], ["H", "2a", 0.2686, 0.4298, 0.9629], ["H", "2a", 0.2721, 0.5652, 0.9981], ["H", "2a", 0.2751, 0.1739, 0.9368], ["Se", "2a", 0.0229, 0.8158, 0.6378], ["Se", "2a", 0.2694, 0.8155, 0.0188], ["Se", "2a", 0.37, 0.268, 0.4109], ["Se", "2a", 0.4335, 0.0729, 0.4647]]}}, "values": {"formation_energy_eV_per_atom": -0.381, "energy_above_hull_meV_per_atom": 0, "cohesive_energy_eV_per_atom": 3.16, "band_gap_eV": 1.27, "gap_is_direct": false, "least_direct_gap_eV": 1.35, "density_g_per_cm3": 3.64, "volume_Å3_per_atom": 14.56, "magnetic_order": "none", "dimensions_of_bonding": 1, "is_polar": true, "nearest_neighbours_Å": {"N–H": 1.02, "Zn–N": 2.04, "Se–Se": 2.35}, "neighbours": {"Zn": "2 N at 2.04 Å (102° apart) and 2 Se at 2.41 and 2.42 Å [ZnN₂Se₂ tetrahedron, angles 102 to 114°]", "N1 and N2": "3 H at 1.02 Å and 1 Zn at 2.04 Å", "H1, H2, H4 and H6": "1 N at 1.02 Å, facing 1 Se at 2.76 to 2.95 Å (N–H···Se 137 to 149°)", "H3 and H5": "1 N at 1.02 Å, facing 1 Se at 2.56 to 2.59 Å (N–H···Se 150 to 164°)", "Se1 and Se3": "2 Se at 2.35 to 2.38 Å (105 to 110° apart)", "Se2 and Se4": "1 Se at 2.37 to 2.38 Å and 1 Zn at 2.41 to 2.42 Å (Se–Se–Zn 96 to 99°)"}, "lowest_mixture_of_other_formulas": [{"formula": "(NH4)2Se5", "space_group": "P2_1/c", "share_of_atoms": 0.692, "formation_energy_eV_per_atom": -0.278, "structure_is_by_analogy": true}, {"formula": "ZnSe", "space_group": "F-43m", "share_of_atoms": 0.154, "formation_energy_eV_per_atom": -0.828, "structure_is_from": "the Materials Project"}, {"formula": "NH3", "space_group": "P2_13", "share_of_atoms": 0.123, "formation_energy_eV_per_atom": -0.365, "structure_is_from": "the Materials Project"}, {"formula": "N2", "space_group": "P4_2/mnm", "share_of_atoms": 0.031, "formation_energy_eV_per_atom": -0.047, "structure_is_from": "the Materials Project"}], "energy_above_that_mixture_meV_per_atom": -15}, "notes_on_the_results": {"notes": ["DFT reaches this structure both by itself and after a learned potential has taken the relaxation's first steps. No distortion of lower symmetry was looked for, except any that an order of spins or orbitals brings, so the crystal may be unstable against one.", "The strongest bonds, judged by their lengths, form chains, and the shortest contact between those is H–Se at 2.56 Å. Between atoms other than H it is Se–Se at 3.28 Å.", "The formation energy is relative to hcp Zn, N₂ molecules, H₂ molecules and trigonal Se.", "No moments survive from a start with parallel spins.", "The band gap is indirect, from a point near k = (0.27, 0, −0.23) to the zone-boundary point k = (0.5, 0, −0.5). The least direct gap lies at a point near k = (0.41, 0, −0.33). Here k is in the reciprocal axes of the conventional cell."]}, "run_times": {"relaxation_and_ground_state": ["The learned potential PET-MAD, first guess at the structure, which DFT may not use (26 atoms): 24 s on 4 vCPUs (Intel Xeon).", "r²SCAN+rVV10 single point, 2 runs (26 atoms, spin-polarised): 60 s (24 k-points) and 73 s (20 k-points) on 4 vCPUs (Intel Xeon).", "r²SCAN+rVV10 relaxation (26 atoms, 24 k-points, 11 steps): 6 s on one H100 GPU.", "r²SCAN+rVV10 relaxation, 2 runs (26 atoms, 18 k-points): 22 s (2 steps) and 52 s (10 steps) on 4 vCPUs.", "r²SCAN+rVV10 relaxation (26 atoms, 126 k-points, 2 steps): 32 s on 16 vCPUs (Intel Xeon).", "r²SCAN+rVV10 single point with band energies (26 atoms, 24 k-points, bands at 78 k-points): 25 s on 16 vCPUs (AMD EPYC).", "r²SCAN+rVV10 single point with band energies, 3 runs (26 atoms, 24 k-points): from 30 s (bands at 10 k-points) to 45 s (bands at 27 k-points) on 4 vCPUs (Intel Xeon), summing to 1.9 min.", "Together these used 38 vCPU-minutes and 6 s of an H100."]}}